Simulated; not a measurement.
{"formula": "RhPt3Ge4", "space_group": "Pm", "property": "Bader charges", "method": {"name": "r²SCAN, with Bader's analysis of the density", "program": "our DFT code", "known_error": "In our tests on over 100 crystals, our DFT code's and VASP's mean charges of an element differed by 0.01 e in the median, and by about 0.3 e at most, in perchlorates, where our DFT code's match a calculation with all the electrons."}, "notes": ["Sites are numbered by element in the order of the structure's list, and are given only where an element's atoms differ by 0.05 e or more.", "A Bader charge is not an oxidation state: in a salt it's usually smaller, and in an alloy it also counts how the atoms share the space.", "Our own script averages the atoms' charges, and gives any maximum of the density on a bond between two like atoms of a non-metal or metalloid to those atoms.", "Electrons between the atoms, as in an electride, count as an atom's unless the density has a maximum there.", "The values leave out spin–orbit coupling."], "values": {"mean_charges_e": {"Rh": -0.37, "Pt": -0.66, "Ge": 0.59}, "charges_of_unlike_sites_e": {"Ge1": 0.61, "Ge2": 0.59, "Ge3": 0.55, "Ge4": 0.59}, "mean_basin_volumes_Å3": {"Rh": 16.4, "Pt": 19.1, "Ge": 13.6}}, "structure": {"cell": {"a": 5.67, "b": 3.66, "c": 6.173, "beta": 90.2}, "sites": [["Rh", "1a", 0, 0, 0], ["Pt", "1a", 0.4981, 0, 0.1102], ["Pt", "1b", 0.4937, 0.5, 0.4991], ["Pt", "1b", 0.9955, 0.5, 0.614], ["Ge", "1a", 0.3083, 0, 0.7241], ["Ge", "1a", 0.8173, 0, 0.385], ["Ge", "1b", 0.1801, 0.5, 0.2152], ["Ge", "1b", 0.6932, 0.5, 0.8963]], "relaxed_in": "r²SCAN", "starting_structure": "a calculated one from the Open Quantum Materials Database"}, "ground_state": {"method": "r²SCAN", "program": "our DFT code", "energy_above_hull_meV_per_atom": 0, "magnetic_order": "none"}, "run_times": {"this_property": ["Our DFT code, r²SCAN single point with Bader charges (8 atoms, 672 k-points): 22 s on 16 vCPUs (AMD EPYC)."]}}